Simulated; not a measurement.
{"formula": "WMo3Se4S4", "space_group": "P3m1", "property": "band gap under pressure", "method": {"name": "r²SCAN+rVV10, from cells of slightly less and more volume with the shape and atoms relaxed, at 0 K", "program": "dft", "known_error": "In our tests of r²SCAN on nine mostly stiff crystals without moments, the gap's dE/d ln V was on average 1.0 eV from the measured one and its dE/dP 7 meV per GPa, though a soft crystal's error per GPa can be many times that."}, "notes": ["Its molecules, chains or layers are only weakly bound to one another, so the modulus, and any slope per GPa, is rough.", "The slopes leave out spin–orbit coupling, which can change them.", "The remaining notes are on the crystal's structure and ground state.", "With spin–orbit coupling a gap in r²SCAN+rVV10 is usually too narrow, so it needn't be nearer the real one than the gap without."], "caution": "Some of these results are doubtful; see the notes after them.", "structure": {"cell": {"a": 3.236, "c": 25.564}, "sites": [["W", "1a", 0, 0, 0], ["Mo", "1a", 0, 0, 0.4912], ["Mo", "1b", "1/3", "2/3", 0.25], ["Mo", "1b", "1/3", "2/3", 0.7409], ["Se", "1a", 0, 0, 0.6751], ["Se", "1a", 0, 0, 0.8067], ["Se", "1b", "1/3", "2/3", 0.0661], ["Se", "1b", "1/3", "2/3", 0.9339], ["S", "1a", 0, 0, 0.1899], ["S", "1a", 0, 0, 0.31], ["S", "1b", "1/3", "2/3", 0.4311], ["S", "1b", "1/3", "2/3", 0.5513]], "relaxed_in": "r²SCAN+rVV10", "starting_structure": "a calculated one from the Alexandria database"}, "values": {"gap_slope_with_pressure_meV_per_GPa": -22.4, "gap_slope_with_log_volume_eV": 0.89, "least_direct_gap_slope_with_log_volume_eV": -1.84, "hydrostatic_bulk_modulus_GPa": 39.9}, "ground_state": {"method": "r²SCAN+rVV10", "program": "dft", "energy_above_hull_meV_per_atom": 29, "band_gap_eV": 0.61, "band_gap_with_spin_orbit_eV": 0.44, "magnetic_order": "none"}, "notes_on_the_results": {"notes": ["With 2% less and more volume (steps of 0.02 in ln V), and the shape and atoms relaxed, the pressure changes by +0.91 and −0.69 GPa, which is a bulk modulus of 39.9 GPa. Each 1% of volume changes a by 0.11% and c by 0.78%.", "The r²SCAN+rVV10 gap changes by −22 meV when squeezed and by +14 meV when stretched, so dE/d ln V is 0.89 eV and dE/dP is −22.4 meV per GPa. The two sides differ, so that slope is rough.", "The least direct gap changes by +37 meV when squeezed and by −37 meV when stretched, so its dE/d ln V is −1.84 eV and its dE/dP is 46.2 meV per GPa.", "A slope of under 1 eV in the volume is within the method's error, so even its sign is unsure.", "The remaining notes are on the crystal's structure and ground state.", "The crystal's relaxation moved far from the starting structure.", "Another structure of this formula, one from the Materials Project in space group P3m1 too but with its atoms arranged differently, lies 15 meV per atom below the crystal.", "At its size, the gap in r²SCAN+rVV10 is typically 20 to 40% too narrow, by our tests, and can be under half the real one."]}, "run_times": {"this_property": ["r²SCAN+rVV10 relaxation in a fixed cell, 5 runs (12 atoms, 225 k-points): from 10 s (3 steps) to 29 s (4 steps) on 16 vCPUs, summing to 97 s.", "r²SCAN+rVV10 single point with band energies, 3 runs (12 atoms, 144 k-points, bands at 27 k-points): 41 to 43 s each on 4 vCPUs (Intel Xeon), summing to 2.1 min.", "Together these used 34 vCPU-minutes."]}}